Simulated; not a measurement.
{"title": "Selective deposition: a molecule's loss from a full layer of OctPO₃H₂ [octylphosphonic acid] on bare Ru(0001), by H₂ [hydrogen]", "notation": "A star marks what is bound to the surface. Where an atom or a bond is called the face's, it may be the layer's.", "scope": "Only a few sorts of loss were searched, and “the by-product” is whatever leaves the layer. The co-reactant has to react within the layer. Any that splits elsewhere on the metal and diffuses in is left out. No other isomer of what leaves was searched.", "series": [{"series": "Selective deposition: a molecule's loss from a layer of OctPO₃H₂ [octylphosphonic acid] on each surface, by H₂ [hydrogen]", "what_changes": "the surface"}, {"series": "Selective deposition: a molecule's loss from a layer of each inhibitor on bare Ru(0001), by H₂ [hydrogen]", "what_changes": "the inhibitor"}, {"series": "Selective deposition: a molecule's loss from a layer of OctPO₃H₂ [octylphosphonic acid] on bare Ru(0001), by each co-reactant", "what_changes": "the co-reactant"}], "method": {"slab": "The slab was cut from the bulk crystal, with 4 atomic layers. The lowest 2 are held at the bulk's places. Its pattern was then repeated in a wider cell. It carries a layer of PC₈H₁₈O₃ from OctPO₃H₂, held by O–Ru bonds (OctPO₃H₂ → PC₈H₁₈O₃* + ½ H₂), with 9 in the cell, or 5.7 per nm². Learned potentials proposed that packing, and it's full by our own criterion. For each sort of loss up to three molecules were tried, from the half that the potential finds better held (or the nearest pairs, for a disulfide), and the easiest is given. A weaker one may go sooner, and the last ones later. For this record DFT relaxed all but the 50 held atoms of the slab's 370 (Ru₁₀₀P₉C₇₂H₁₆₂O₂₇), in a periodic cell of 13.49 by 13.49 Å at 120° (1.57 nm²) that is 37.5 Å high.", "dft": "Plane-wave PAW DFT, with a cutoff of 540 eV (around which the plane waves fade out), a 2×2 mesh of k-points shifted from Γ by 0.5 and 0.5 of a step, Gaussian smearing of 0.2 eV and a dipole correction. Each gas is one molecule in a box, at the same cutoff. Structures were converged on r²SCAN+rVV10's own forces, to 0.03 eV/Å unless a doubt says otherwise, by our optimiser, in which a learned potential only chooses the next point. Each energy is then a single point with a search for lower electronic states, magnetic ones included. The values in optB88-vdW, rev-vdW-DF2 and RPBE are such single points on r²SCAN+rVV10's structures, and not those methods' own minima or saddles. RPBE has no dispersion term, so can put a state that dispersion binds, as it does a large adsorbed molecule, far too high.", "search_for_poses": "The bound state is the lowest unreacted one that the searches for reactions met, so only places near the reacting sites were tried.", "search_for_reactions": "The sorts of reaction were chosen by rule, from the molecule's groups and the face's sites. Each was searched with the potential PET-MAD (PET-MAD-S 1.6, learned from r²SCAN without spin), with D3(BJ) added, from many docked starts at a few sites of each kind, by climbing from half-made bonds and by driving them. DFT followed the likeliest paths of the likeliest sorts, going by their tops and by how firmly their products are held. A product is its own path's, and a lower one may lie at another site. A saddle has a negative curvature in DFT, and was followed down on both sides. No barrier was searched for between the gas, the bound state and a path's own start. A lower path, or another reaction altogether, may exist.", "warnings": "The optimiser's points go through the program's interface for dynamics, which can warn of a trajectory's energy whenever the search jumps to an unrelated structure. A real change of electronic state at a given structure shows against its single point, and is then listed as a doubt.", "states": "All of these are r²SCAN+rVV10's, unless a key names another method. An atom's number is its place in the cell, and a bonded neighbour is any atom within about 1.3 times the sum of the covalent radii, which at a saddle can be a mere contact. Energies count from the surface before the step, with any arriving gas far away. An imaginary wavenumber is from DFT's curvature along a direction that the optimiser's model gave, so its size is a lower limit. Where a molecule has no bound empty level, its LUMO is a state of its box. A d band's centre is taken from 10 eV below the Fermi level to 5 eV above. The dipole is the whole cell's, and is positive where its positive end is on top. Lists of vibrations hold the other atoms still, and so can give a smaller imaginary one. Positions are those of the molecule and the atoms that hold it, with the vacuum along +z."}, "known_errors": ["This method's transition states missed our check against measurements: r²SCAN+rVV10 put 18 of 19, mostly of small molecules on silicon and metals, lower against the gas than experiments do, and was off by 0.38 eV on average (76% of their mean size, or 3.7 decades in a rate at 250 °C), and rev-vdW-DF2 by 0.30 eV (59%). A second check judged r²SCAN+rVV10's mean errors by pass marks that we fixed beforehand. Its measurements are mostly of small molecules, and its desorptions mostly of weakly bound ones, near 200 K. The 55 free-energy barriers to desorption from metals were 22% off, mostly too high, which passes, but is no better than guessing one value for all (rev-vdW-DF2 was 30% off, mostly too low, and misses). Without Au and Ag r²SCAN+rVV10's error is 32%, which would miss. The 31 on bare oxides and graphite were 18% off, which passes (rev-vdW-DF2 was 29% off, and misses). The 20 prefactors of desorption were 1.5 decades off, mostly too high, which only just passes, but is no better than guessing one value for all. The 16 free-energy barriers to a first reaction on metals were 26% off, mostly too low, which misses (rev-vdW-DF2 was 26% off, mostly too low, and misses). The 14 free-energy barriers to a layer's decomposition on metals were 51% off, mostly too high, which misses, and is no better than guessing one value for all (rev-vdW-DF2 was 50% off, and misses). The worst was four times too high, in a perfect layer that left its fragments no free site, and 3 more layers gave no value. The 10 chances that a precursor reacts at a collision were 4.2 decades off, too high in 8, which misses, and is no better than guessing one value for all (rev-vdW-DF2 was 4.0 decades off, too high in 8, and misses). About half of those references are our estimates from the dose that saturates a face, whereas the calculation is for its best site. The 12 chances that H₂ or CH₄ reacts at a collision with a metal were 1.6 decades off, too high in 12, which passes (rev-vdW-DF2 was 1.0 decades off, too high in 10, and passes). The 43 full layers' densities were 27% off, which misses. On metals the outcome was right for 42 of 43 molecules that react on heating, and 18 of 27 that leave whole, which misses. Another 5 of its slowest cases hadn't ended. No rate was checked for a precursor of Mo, Ru or Hf, on a native oxide, or for any precursor on a layer.", "Outside the rates, energies are electronic ones, extrapolated to no smearing, with no zero-point, thermal or entropy terms and no spin–orbit coupling. They hold for this slab and coverage, and the slab's size wasn't varied for this case.", "The layer is one small, perfect patch, and its neighbours' rearranging adds noise to every energy. A molecule beside a gap, a step or an earlier loss may go much sooner. One that has made further bonds to the face or to its neighbours, which this layer leaves out, may go much later.", "These are calculated steps on ideal slabs, and no forecast of whether or where a film grows, even where the methods agree. A rule that we built on such steps called 22 of 50 published cases of selective deposition rightly (44%), where always saying “no selectivity” gets 25."], "doubts": ["Some of these results are doubtful; see the notes after them."], "binding": {"value": {"quantity": "adsorption energy, which is negative where it binds. With its sign turned it's the barrier to desorption, if none lies in the way of adsorption"}, "held_by": "2 bonds between its H and the face's Ru", "shortest_distances_Å": {"its H to the face's Ru": 1.71}, "its_most_stretched_bond": "H–H, by 23%", "states": {"the surface alone": {"bonded_neighbours_Å": {"Ru92": "O350 2.32, 9 Ru at 2.58 to 2.72"}, "bader_charges_e": {"Ru92": 0.13}, "work_function_eV": 2.75, "d_band_centres_from_the_fermi_level_eV": {"Ru92": -1.73}, "dipole_e_Å": 2.01}, "the free molecule": {"bonded_neighbours_Å": {"H371": "H372 0.74", "H372": "H371 0.74"}, "bader_charges_e": {"H371": 0.0, "H372": 0.0}, "homo_lumo_gap_eV": {"r²SCAN+rVV10": 10.91}}, "the bound molecule": {"bonded_neighbours_Å": {"Ru92": "H371 1.71, H372 1.71, 9 Ru at 2.57 to 2.71", "H371": "H372 0.91, Ru92 1.71", "H372": "H371 0.91, Ru92 1.71"}, "bader_charges_e": {"Ru92": 0.04, "H371": -0.03, "H372": 0.0, "sum over the atoms from the gas": -0.03}, "work_function_eV": 2.81, "dipole_e_Å": 1.96}}, "vibrations": {"method": "r²SCAN+rVV10, harmonic, with imaginary wavenumbers written as negative", "moving_atoms": "H2", "zero_point_energy_less_the_reactants_eV": 0.11, "wavenumbers_per_cm": [2411, 1831, 930, 400, 340, 333]}, "positions_Å": "Ru92 5.41 7.76 12.33; H371 5.11 7.68 14.01; H372 6.01 7.80 13.93"}, "reactions": [{"sort": "the group's replacement by the co-reactant", "equation": "C₈H₁₈O₃P* + H₂ → OctPO₃H₂ + H* (path 1 of 2)", "reacting_bonds": {"bonds_to_form": ["H372–O231"], "bonds_to_break": ["H371–H372"], "pairs_that_the_search_drew_together": ["H371–Ru88"], "bonds_free_to_break_or_stay": ["O230–Ru84", "O231–Ru88", "O232–Ru83"]}, "outcome": "5 saddles were found on the path.", "doubts": ["Some of these results are doubtful; see the notes after them."], "values": [{"quantity": "barrier, from the bound molecule to the highest saddle"}, {"quantity": "energy of the highest saddle, from the reactants apart", "eV": {"optB88-vdW": 0.74, "rev-vdW-DF2": 0.68, "RPBE": 0.9}}, {"quantity": "reaction energy with all the products on the surface, from the reactants apart"}, {"quantity": "reaction energy with the by-product in the gas, from the reactants apart", "eV": {"r²SCAN+rVV10": 2.97, "optB88-vdW": 2.9, "rev-vdW-DF2": 2.23, "RPBE": -3.36}, "agreement": "The slab's 3 methods with dispersion agree on the sign, and span 0.74 eV, or 25% of r²SCAN+rVV10's value. RPBE, without dispersion, has the opposite sign to r²SCAN+rVV10."}, {"quantity": "desorption energy of the by-product, which includes the surface's relaxation afterwards, with no barrier searched for"}], "notes": ["Where two minima follow each other on the path, the saddle between them wasn't located. They can differ in conformation or in bonding."], "states": [{"state": "the path's start", "is": "a minimum", "energy_eV": 0.34, "lengths_Å": {"H372–O231": 2.79, "H371–H372": 0.88, "H371–Ru88": 3.67, "O230–Ru84": 2.03, "O231–Ru88": 2.19, "O232–Ru83": 2.4}, "bonded_neighbours_Å": {"Ru83": "9 Ru at 2.55 to 2.71", "Ru84": "O230 2.03, 9 Ru at 2.53 to 2.71", "Ru88": "O231 2.19, 9 Ru at 2.56 to 2.71", "O230": "P229 1.50, Ru84 2.03", "O231": "P229 1.53, Ru88 2.19", "O232": "H250 1.03, P229 1.61", "H371": "H372 0.88, Ru93 1.69", "H372": "H371 0.88, Ru93 1.69"}, "bader_charges_e": {"Ru83": 0.1, "Ru84": 0.24, "Ru88": 0.18, "O230": -1.43, "O231": -1.47, "O232": -1.44, "H371": 0.06, "H372": -0.02, "sum over the atoms from the gas": 0.04}, "work_function_eV": 2.93, "dipole_e_Å": 1.85, "other_bonds_since_the_reactants": "Ru93–H371 and Ru93–H372 formed"}, {"state": "saddle 1", "is": "a saddle", "energy_eV": 0.45, "lengths_Å": {"H371–H372": 1.08, "H371–Ru88": 3.15, "O230–Ru84": 2.03, "O231–Ru88": 2.21, "O232–Ru83": 2.4}, "angles_deg": {"H371–H372–O231": 117, "Ru88–O231–H372": 59}, "imaginary_wavenumber_per_cm": 582, "bonded_neighbours_Å": {"Ru83": "9 Ru at 2.55 to 2.71", "Ru84": "O230 2.03, 9 Ru at 2.53 to 2.71", "Ru88": "O231 2.21, 9 Ru at 2.57 to 2.73", "O230": "P229 1.50, Ru84 2.03", "O231": "P229 1.52, Ru88 2.21", "O232": "H250 1.03, P229 1.61", "H371": "Ru93 1.62", "H372": "Ru93 1.65"}, "bader_charges_e": {"Ru83": 0.1, "Ru84": 0.25, "Ru88": 0.19, "O230": -1.43, "O231": -1.48, "O232": -1.44, "H371": -0.03, "H372": -0.04}, "work_function_eV": 2.95, "dipole_e_Å": 1.84, "other_bonds_since_the_reactants": "Ru93–H371 and Ru93–H372 formed"}, {"state": "intermediate 1", "is": "a minimum", "energy_eV": 0.26, "lengths_Å": {"H372–O231": 2.28, "H371–H372": 1.86, "H371–Ru88": 3.41, "O230–Ru84": 2.04, "O231–Ru88": 2.2, "O232–Ru83": 2.41}, "other_bonds_since_the_reactants": "Ru88–H372, Ru92–H372, Ru93–H371 and Ru93–H372 formed"}, {"state": "intermediate 2", "is": "a minimum", "energy_eV": 0.26, "lengths_Å": {"H372–O231": 2.24, "H371–H372": 1.91, "H371–Ru88": 3.36, "O230–Ru84": 2.03, "O231–Ru88": 2.2, "O232–Ru83": 2.42}, "bonded_neighbours_Å": {"Ru83": "9 Ru at 2.55 to 2.71", "Ru84": "O230 2.03, 9 Ru at 2.54 to 2.72", "Ru88": "H372 1.85, O231 2.20, 9 Ru at 2.57 to 2.80", "O230": "P229 1.50, Ru84 2.03", "O231": "P229 1.52, Ru88 2.20", "O232": "H250 1.03, P229 1.61", "H371": "Ru93 1.57", "H372": "Ru93 1.70, Ru88 1.85, Ru89 1.85"}, "bader_charges_e": {"Ru83": 0.1, "Ru84": 0.25, "Ru88": 0.23, "O230": -1.43, "O231": -1.47, "O232": -1.44, "H371": -0.09, "H372": -0.19}, "work_function_eV": 2.97, "dipole_e_Å": 1.82, "other_bonds_since_the_reactants": "Ru88–H372, Ru89–H372, Ru93–H371 and Ru93–H372 formed"}, {"state": "saddle 2", "is": "a saddle", "energy_eV": 0.42, "lengths_Å": {"H372–O231": 2.25, "H371–H372": 1.97, "H371–Ru88": 2.89, "O230–Ru84": 2.03, "O231–Ru88": 2.23, "O232–Ru83": 2.41}, "angles_deg": {"H371–H372–O231": 87, "Ru88–O231–H372": 49}, "imaginary_wavenumber_per_cm": 358, "bonded_neighbours_Å": {"Ru83": "9 Ru at 2.55 to 2.71", "Ru84": "O230 2.03, 9 Ru at 2.54 to 2.72", "Ru88": "H372 1.85, O231 2.23, 9 Ru at 2.57 to 2.80", "O230": "P229 1.50, Ru84 2.03", "O231": "P229 1.52, Ru88 2.23", "O232": "H250 1.03, P229 1.61", "H371": "Ru93 1.60", "H372": "Ru93 1.71, Ru89 1.81, Ru88 1.85"}, "bader_charges_e": {"Ru83": 0.11, "Ru84": 0.25, "Ru88": 0.23, "O230": -1.43, "O231": -1.47, "O232": -1.44, "H371": -0.13}, "work_function_eV": 3.0, "dipole_e_Å": 1.8, "other_bonds_since_the_reactants": "Ru89–H372, Ru93–H371 and Ru93–H372 formed"}, {"state": "intermediate 3", "is": "a minimum", "energy_eV": 0.29, "lengths_Å": {"H372–O231": 2.35, "H371–H372": 1.76, "H371–Ru88": 1.86, "O230–Ru84": 2.04, "O231–Ru88": 2.3, "O232–Ru83": 2.4}, "other_bonds_since_the_reactants": "Ru88–H372, Ru89–H372, Ru92–H371, Ru93–H371 and Ru93–H372 formed"}, {"state": "intermediate 4", "is": "a minimum", "energy_eV": 0.14, "lengths_Å": {"H372–O231": 2.76, "H371–H372": 2.28, "H371–Ru88": 1.77, "O230–Ru84": 2.06, "O231–Ru88": 3.19, "O232–Ru83": 2.42}, "bonded_neighbours_Å": {"Ru83": "9 Ru at 2.57 to 2.73", "Ru84": "O230 2.06, 9 Ru at 2.56 to 2.72", "Ru88": "H372 1.72, H371 1.77, 9 Ru at 2.53 to 2.87", "O230": "P229 1.51, Ru84 2.06", "O231": "P229 1.51", "O232": "H250 1.05, P229 1.61", "H371": "Ru88 1.77, Ru92 1.78", "H372": "Ru88 1.72, Ru89 1.78, Ru93 1.84"}, "bader_charges_e": {"Ru83": 0.13, "Ru84": 0.25, "Ru88": 0.14, "O230": -1.44, "O231": -1.53, "O232": -1.45, "H372": -0.22}, "work_function_eV": 3.12, "dipole_e_Å": 1.7, "other_bonds_since_the_reactants": "Ru88–H372, Ru89–H372, Ru92–H371 and Ru93–H372 formed, and Ru92–O350 parted"}, {"state": "saddle 3", "is": "a saddle", "energy_eV": 0.23, "lengths_Å": {"H372–O231": 2.46, "H371–H372": 2.3, "H371–Ru88": 1.75, "O230–Ru84": 2.07, "O231–Ru88": 3.31, "O232–Ru83": 2.46}, "angles_deg": {"H371–H372–O231": 69, "Ru88–O231–H372": 29}, "imaginary_wavenumber_per_cm": 209, "bonded_neighbours_Å": {"Ru83": "9 Ru at 2.57 to 2.73", "Ru84": "O230 2.07, 9 Ru at 2.57 to 2.72", "Ru88": "H372 1.67, H371 1.75, 9 Ru at 2.54 to 2.83", "O230": "P229 1.51, Ru84 2.07", "O231": "P229 1.52", "O232": "H250 1.05, P229 1.61", "H371": "Ru88 1.75, Ru92 1.81", "H372": "Ru88 1.67, Ru89 1.76"}, "bader_charges_e": {"Ru83": 0.13, "Ru84": 0.28, "Ru88": 0.12, "O230": -1.45, "O231": -1.53, "O232": -1.45, "H371": -0.21, "H372": -0.18}, "work_function_eV": 3.14, "dipole_e_Å": 1.68, "other_bonds_since_the_reactants": "Ru89–H372 and Ru92–H371 formed, and Ru92–O350 parted"}, {"state": "intermediate 5", "is": "a minimum", "energy_eV": 0.16, "lengths_Å": {"H372–O231": 2.65, "H371–H372": 2.71, "H371–Ru88": 1.77, "O230–Ru84": 2.1, "O231–Ru88": 3.29, "O232–Ru83": 2.46}, "other_bonds_since_the_reactants": "Ru84–H372, Ru88–H372, Ru89–H372 and Ru92–H371 formed, and Ru92–O350 parted"}, {"state": "intermediate 6", "is": "a minimum", "energy_eV": 0.37, "lengths_Å": {"H372–O231": 2.55, "H371–H372": 2.88, "H371–Ru88": 1.82, "O230–Ru84": 2.09, "O231–Ru88": 3.06, "O232–Ru83": 2.39}, "other_bonds_since_the_reactants": "Ru84–H372, Ru88–H372, Ru89–H372 and Ru92–H371 formed, and Ru92–O350 parted"}, {"state": "saddle 4", "is": "a saddle", "lengths_Å": {"H372–O231": 2.03, "H371–H372": 2.14, "H371–Ru88": 1.75, "O230–Ru84": 2.12, "O232–Ru83": 2.41}, "angles_deg": {"H371–H372–O231": 90, "Ru88–O231–H372": 17}, "imaginary_wavenumber_per_cm": 115, "bonded_neighbours_Å": {"Ru83": "9 Ru at 2.57 to 2.73", "Ru84": "O230 2.12, 9 Ru at 2.58 to 2.71", "Ru88": "H372 1.57, H371 1.75, 9 Ru at 2.52 to 2.74", "O230": "P229 1.53, Ru84 2.12", "O231": "P229 1.49", "O232": "H250 1.02, P229 1.63", "H371": "Ru88 1.75, Ru92 1.85", "H372": "Ru88 1.57"}, "bader_charges_e": {"Ru83": 0.13, "Ru84": 0.26, "Ru88": 0.1, "O230": -1.45, "O231": -1.52, "O232": -1.44, "H371": -0.22, "H372": -0.1}, "work_function_eV": 3.1, "dipole_e_Å": 1.71, "other_bonds_since_the_reactants": "Ru92–H371 formed, and Ru92–O350 parted"}, {"state": "intermediate 7", "is": "a minimum", "lengths_Å": {"H372–O231": 1.94, "H371–H372": 1.97, "H371–Ru88": 1.75, "O230–Ru84": 2.12, "O231–Ru88": 3.44, "O232–Ru83": 2.43}, "other_bonds_since_the_reactants": "Ru87–H371, Ru88–H372 and Ru92–H371 formed, and Ru92–O350 parted"}, {"state": "saddle 5", "is": "a saddle", "lengths_Å": {"H372–O231": 1.34, "H371–H372": 1.05, "H371–Ru88": 1.69, "O230–Ru84": 2.08, "O231–Ru88": 3.16, "O232–Ru83": 2.42}, "angles_deg": {"H371–H372–O231": 147, "Ru88–O231–H372": 17}, "imaginary_wavenumber_per_cm": 735, "bonded_neighbours_Å": {"Ru83": "9 Ru at 2.57 to 2.73", "Ru84": "O230 2.08, 9 Ru at 2.56 to 2.73", "Ru88": "H371 1.69, H372 1.92, 9 Ru at 2.53 to 2.73", "O230": "P229 1.50, Ru84 2.08", "O231": "P229 1.52", "O232": "H250 1.03, P229 1.61", "H371": "Ru88 1.69", "H372": "Ru88 1.92"}, "bader_charges_e": {"Ru83": 0.11, "Ru84": 0.23, "Ru88": 0.04, "O230": -1.45, "O231": -1.45, "O232": -1.45, "H371": -0.21, "H372": 0.29}, "work_function_eV": 2.85, "dipole_e_Å": 1.93, "other_bonds_since_the_reactants": "Ru92–O350 parted"}, {"state": "the path's end", "is": "a minimum", "lengths_Å": {"H372–O231": 1.01, "H371–H372": 1.52, "H371–Ru88": 1.74, "O230–Ru84": 2.09, "O231–Ru88": 3.19, "O232–Ru83": 2.46}, "bonded_neighbours_Å": {"Ru83": "9 Ru at 2.56 to 2.73", "Ru84": "O230 2.09, 9 Ru at 2.56 to 2.72", "Ru88": "H371 1.74, 9 Ru at 2.51 to 2.73", "O230": "P229 1.49, Ru84 2.09", "O231": "H372 1.01, P229 1.57", "O232": "H250 1.08, P229 1.58", "H371": "Ru88 1.74, Ru92 1.89", "H372": "O231 1.01"}, "bader_charges_e": {"Ru83": 0.1, "Ru84": 0.22, "Ru88": 0.0, "O230": -1.46, "O231": -1.43, "O232": -1.47, "H371": -0.29, "H372": 0.56}, "work_function_eV": 2.73, "dipole_e_Å": 2.03, "other_bonds_since_the_reactants": "Ru92–H371 formed, and Ru92–O350 parted"}, {"state": "the surface after the step", "is": "a minimum", "lengths_Å": {"H371–Ru88": 1.82}, "bonded_neighbours_Å": {"Ru83": "9 Ru at 2.54 to 2.73", "Ru84": "9 Ru at 2.53 to 2.72", "Ru88": "H371 1.82, 9 Ru at 2.56 to 2.70", "H371": "Ru92 1.77, Ru88 1.82"}, "bader_charges_e": {"Ru83": 0.03, "Ru84": 0.01, "Ru88": 0.07, "H371": -0.24}, "work_function_eV": 3.03, "dipole_e_Å": 1.78, "other_bonds_since_the_reactants": "Ru92–H371, O292–H310 and H340–O350 formed, and Ru92–O350, H310–O350 and O322–H340 parted"}, {"state": "the leaving gas", "is": "a molecule of PC₈H₁₉O₃", "lengths_Å": {"H372–O231": 0.96}, "bonded_neighbours_Å": {"O230": "P229 1.47", "O231": "H372 0.96, P229 1.61", "O232": "H250 0.96, P229 1.60", "H372": "O231 0.96"}, "bader_charges_e": {"O230": -1.54, "O231": -1.4, "O232": -1.4, "H372": 0.61}, "homo_lumo_gap_eV": {"r²SCAN+rVV10": 6.64}}], "vibrations_at_its_top": {"method": "r²SCAN+rVV10, harmonic, with imaginary wavenumbers written as negative", "moving_atoms": "C8H21O4P", "zero_point_energy_less_the_reactants_eV": 0.03, "wavenumbers_per_cm": [3241, 3099, 3088, 3075, 3066, 3035, 3029, 3020, 3018, 3007, 3007, 3000, 2997, 2992, 2981, 2976, 2968, 2967, 2494, 1804, 1496, 1490, 1487, 1482, 1473, 1465, 1462, 1460, 1434, 1396, 1387, 1383, 1374, 1363, 1343, 1333, 1326, 1318, 1313, 1294, 1277, 1250, 1237, 1232, 1206, 1198, 1136, 1100, 1077, 1076, 1072, 1065, 1056, 1054, 1052, 1023, 1017, 1001, 998, 980, 921, 899, 869, 841, 790, 788, 772, 754, 737, 727, 717, 609, 535, 527, 488, 458, 445, 429, 415, 386, 362, 345, 313, 297, 259, 255, 243, 210, 204, 201, 193, 182, 162, 152, 146, 130, 99, 95, 87, 67, 59, -725]}, "positions_Å": {"saddle 5": "Ru83 5.37 3.12 12.30; Ru84 2.70 3.12 12.28; Ru88 4.06 5.49 12.25; C221 4.16 5.15 25.55; C222 3.64 4.31 24.40; C223 4.12 4.80 23.04; C224 3.59 3.95 21.89; C225 4.07 4.39 20.52; C226 3.53 3.50 19.40; C227 4.03 3.90 18.02; C228 3.41 3.06 16.91; P229 3.70 3.67 15.25; O230 2.66 3.05 14.36; O231 3.73 5.18 15.38; O232 5.16 3.26 14.71; H233 5.26 5.13 25.59; H234 3.86 6.20 25.44; H235 3.79 4.80 26.52; H236 3.96 3.26 24.53; H237 2.55 4.29 24.41; H238 5.22 4.80 23.02; H239 3.81 5.84 22.90; H240 3.88 2.90 22.06; H241 2.49 3.96 21.91; H242 5.17 4.38 20.49; H243 3.78 5.43 20.34; H244 2.43 3.55 19.41; H245 3.78 2.46 19.61; H246 3.81 4.95 17.84; H247 5.12 3.83 18.00; H248 3.68 2.00 16.96; H249 2.32 3.09 17.00; H250 5.80 4.07 14.73; H371 4.68 6.29 13.61; H372 4.08 5.63 14.17", "the surface after the step": "Ru83 5.37 3.14 12.26; Ru84 2.73 3.14 12.26; Ru88 4.06 5.44 12.29; Ru92 5.40 7.76 12.29; H371 4.80 6.59 13.49"}, "notes_on_the_results": {"doubts": ["By the surface after the step, H310–O350 and O322–H340 parted too. The energies include that.", "Another proposed path, which might be lower, came to nothing in DFT. It reacted in another way first."]}}, {"sort": "the group's replacement by the co-reactant", "equation": "C₈H₁₈O₃P* + H₂ → OctPO₃H₂ + H* (path 2 of 2)", "reacting_bonds": {"bonds_to_form": ["H372–O231"], "bonds_to_break": ["H371–H372"], "pairs_that_the_search_drew_together": ["H371–Ru88"], "bonds_free_to_break_or_stay": ["O230–Ru84", "O231–Ru88", "O232–Ru83"]}, "outcome": "One saddle was found on the path.", "doubts": ["Some of these results are doubtful; see the notes after them."], "values": [{"quantity": "barrier, from the bound molecule to the highest saddle"}, {"quantity": "energy of the highest saddle, from the reactants apart", "eV": {"optB88-vdW": 0.53, "rev-vdW-DF2": 0.44, "RPBE": -0.27}}, {"quantity": "reaction energy with all the products on the surface, from the reactants apart"}, {"quantity": "reaction energy with the by-product in the gas, from the reactants apart", "eV": {"r²SCAN+rVV10": 3.06, "optB88-vdW": 2.95, "rev-vdW-DF2": 2.28, "RPBE": -3.48}, "agreement": "The slab's 3 methods with dispersion agree on the sign, and span 0.78 eV, or 25% of r²SCAN+rVV10's value. RPBE, without dispersion, has the opposite sign to r²SCAN+rVV10."}, {"quantity": "desorption energy of the by-product, which includes the surface's relaxation afterwards, with no barrier searched for"}], "states": [{"state": "the saddle", "is": "a saddle", "lengths_Å": {"H372–O231": 1.28, "H371–H372": 1.04, "H371–Ru88": 1.69, "O230–Ru84": 2.08, "O231–Ru88": 3.21, "O232–Ru83": 2.43}, "angles_deg": {"H371–H372–O231": 154, "Ru88–O231–H372": 19}, "imaginary_wavenumber_per_cm": 871, "bonded_neighbours_Å": {"Ru83": "9 Ru at 2.57 to 2.73", "Ru84": "O230 2.08, 9 Ru at 2.56 to 2.73", "Ru88": "H371 1.69, 9 Ru at 2.53 to 2.73", "O230": "P229 1.50, Ru84 2.08", "O231": "P229 1.55", "O232": "H250 1.09, P229 1.59", "H371": "Ru88 1.69", "H372": "none"}, "bader_charges_e": {"Ru83": 0.12, "Ru84": 0.23, "Ru88": 0.04, "O230": -1.45, "O231": -1.43, "O232": -1.46, "H371": -0.23, "H372": 0.38}, "work_function_eV": 2.93, "dipole_e_Å": 1.85, "other_bonds_since_the_reactants": "Ru92–O350 parted"}, {"state": "the path's end", "is": "a minimum", "energy_eV": 0.27, "lengths_Å": {"H371–H372": 1.63, "H371–Ru88": 1.75, "O230–Ru84": 2.07, "O231–Ru88": 3.29, "O232–Ru83": 2.37}, "bonded_neighbours_Å": {"Ru83": "O232 2.37, 9 Ru at 2.58 to 2.74", "Ru84": "O230 2.07, 9 Ru at 2.56 to 2.72", "Ru88": "H371 1.75, 9 Ru at 2.51 to 2.73", "O230": "P229 1.50, Ru84 2.07", "O231": "H372 1.00, P229 1.61", "O232": "P229 1.53, Ru83 2.37", "H371": "Ru88 1.75, Ru92 1.88", "H372": "O231 1.00"}, "bader_charges_e": {"Ru83": 0.13, "Ru84": 0.23, "Ru88": 0.02, "O230": -1.45, "O231": -1.43, "O232": -1.5, "H371": -0.27}, "work_function_eV": 2.85, "dipole_e_Å": 1.93, "other_bonds_since_the_reactants": "Ru92–H371, O111–H250 and O290–H340 formed, and Ru92–O350, O232–H250 and O322–H340 parted"}, {"state": "the surface after the step", "is": "a minimum", "lengths_Å": {"H371–Ru88": 1.83}, "bonded_neighbours_Å": {"Ru83": "9 Ru at 2.54 to 2.74", "Ru84": "9 Ru at 2.54 to 2.72", "Ru88": "H371 1.83, 9 Ru at 2.55 to 2.70", "H371": "Ru92 1.77, Ru88 1.83"}, "bader_charges_e": {"Ru83": 0.03, "Ru84": 0.02, "Ru88": 0.08, "H371": -0.23}, "work_function_eV": 3.15, "dipole_e_Å": 1.67, "other_bonds_since_the_reactants": "Ru92–H371 and O290–H340 formed, and Ru92–O350 and O322–H340 parted"}], "notes_on_the_results": {"doubts": ["On the surface after the step, a further molecule has come loose.", "The path's start lies 0.70 eV above the adsorbed complex. No path up to it was converged, so a higher saddle may lie there.", "By the path's end, O111–H250 formed, and O232–H250 and O322–H340 parted too. The energies include that."]}}], "rates": {"about": "Rates are by transition-state theory, from each named method's energies on r²SCAN+rVV10's structures, with a value for each temperature. The spread is the range of the methods' logarithms. rev-vdW-DF2 and optB88-vdW are close kin, so their agreement shows little. Gases are ideal, with their translation, rigid rotation, symmetry number and spin. Calculated vibrations are r²SCAN+rVV10's harmonic ones, of the whole molecule and of the surface's light atoms that it engages. A small imaginary one counts as real, and any under 50 cm⁻¹ is raised to that. Estimated vibrations come from a rule of ours, which turns a gas's rigid motions into soft vibrations and is fitted to calculated ones, so their prefactors are only typical ones. On 919 calculated states, most of them outside that fit, it misses the free energy's thermal part by 12% on average (about 13-fold in a rate at 280 °C), and by far more with bulky ligands, so it's shifted to match a like calculated state where there is one. Every site is taken to cover 0.2 nm², to match the calculated one, to ignore its neighbours and to trap each molecule that strikes it while it's empty. Desorption follows from that by detailed balance. “At once” marks a constant over kT/h, about 10¹³ s⁻¹, where this theory fails and no spread is given. A reaction's rate is how fast an unreacted site is converted for good, if that were its only reaction. A layer's group that leaves as a molecule counts as lost only once it's in the gas. The rate includes the wait for a molecule, so it can't exceed the collisions, and methods that all reach that limit may still differ on the barrier. Tunnelling, other conformers and a weakly bound molecule's free gliding are left out, so the spread isn't the whole error. These are single steps on an ideal face, and not rates of growth.", "celsius": [150, 250, 350, 450], "gas_pressure_Pa": 10, "log10_collisions_with_a_site_per_second": [5.3, 5.2, 5.2, 5.1], "the_whole_molecule": {"vibrations": "calculated", "entropy_of_adsorption_J_per_mol_K_at_250_C_and_1_bar": -117, "desorption": {"log10_prefactor_per_second_at_250_C": 15.1, "log10_rate_constant_per_second": {"r²SCAN+rVV10": [12.3, 12.8, "at once", "at once"], "rev-vdW-DF2": [11.0, 11.8, 12.3, 12.7], "optB88-vdW": [12.2, 12.7, 13.1, "at once"], "spread": [1.3, 1.0, null, null]}}, "log10_share_of_sites_taken_if_it_did_not_react": {"r²SCAN+rVV10": [-7.0, -7.6, -8.0, -8.3], "rev-vdW-DF2": [-5.7, -6.6, -7.1, -7.5], "optB88-vdW": [-6.9, -7.5, -7.9, -8.2], "spread": [1.3, 1.0, 0.9, 0.8]}}, "reactions": [{"equation": "C₈H₁₈O₃P* + H₂ → OctPO₃H₂ + H* (path 1 of 2)", "vibrations": "calculated", "over_its_transition_state_from_the_bound_molecule": {"log10_prefactor_per_second_at_250_C": 13.3, "log10_rate_constant_per_second": {"rev-vdW-DF2": [0.9, 3.3, 4.9, 6.1], "optB88-vdW": [1.4, 3.7, 5.2, 6.3]}}, "desorption_of_its_by_product": {"log10_prefactor_per_second_at_250_C": 23.6, "log10_rate_constant_per_second": {"rev-vdW-DF2": [2.3, 6.4, 9.1, 11.1], "optB88-vdW": [-5.1, 0.4, 4.1, 6.8]}}, "log10_chance_that_a_colliding_molecule_reacts_before_it_leaves": {"r²SCAN+rVV10": [-27.9, -20.9, -16.2, -12.8], "rev-vdW-DF2": [-19.1, -13.8, -10.2, -7.7], "optB88-vdW": [-27.1, -20.2, -15.6]}, "log10_rate_per_site_per_second_if_it_were_the_only_reaction": {"rev-vdW-DF2": [-13.9, -8.6, -5.0, -2.5], "optB88-vdW": [-21.8, -15.0, -10.4, -7.1]}}, {"equation": "C₈H₁₈O₃P* + H₂ → OctPO₃H₂ + H* (path 2 of 2)", "vibrations": "calculated and estimated", "over_its_transition_state_from_the_bound_molecule": {"log10_prefactor_per_second_at_250_C": 13.2, "log10_rate_constant_per_second": {"rev-vdW-DF2": [4.0, 5.8, 7.0, 7.8], "optB88-vdW": [4.1, 5.9, 7.1, 7.9]}}, "log10_rate_per_site_per_second_if_it_were_the_only_reaction": {"r²SCAN+rVV10": [-23.7, -16.6, -11.7, -8.2], "rev-vdW-DF2": [-14.5, -9.1, -5.5, -2.8], "optB88-vdW": [-22.5, -15.6, -10.9]}}]}, "notes_on_the_results": {"doubts": ["The face has rearranged under the bound molecule, in that 1 of its Ru–O bonds parted. The binding includes that, and no barrier to it was searched for.", "The bound molecule has a bond far longer than in the gas (H–H, by 23%), so it's only loosely called whole."]}, "run_times": ["r²SCAN+rVV10 relaxation, with the learned potential PET-MAD choosing the steps, 8 runs (341 to 372 atoms): 225 to 3,001 s each on 32 vCPUs (AMD EPYC, Intel Xeon).", "r²SCAN+rVV10 single point, with a search for lower electronic states, 25 runs (341 to 372 atoms): 1,665 to 7,073 s each on 32 vCPUs (AMD EPYC, Intel Xeon).", "r²SCAN+rVV10 relaxation of a molecule in the DFT code, with the learned potential PET-MAD choosing the steps (2 atoms): 13 s on 8 vCPUs (AMD EPYC).", "r²SCAN+rVV10 single point of a molecule in the DFT code, with a search for lower electronic states (2 atoms): 18 s on 8 vCPUs (AMD EPYC).", "search for the step's paths with the learned potential PET-MAD and D3(BJ) (372 atoms): 21,616 s on 32 vCPUs (Intel Xeon).", "r²SCAN+rVV10 search for saddles and their ends in the DFT code, with the learned potential PET-MAD choosing the steps, 4 runs (372 atoms): 6,112 to 20,458 s each on 32 vCPUs (AMD EPYC, Intel Xeon).", "r²SCAN+rVV10 relaxation of a molecule in the DFT code, with the learned potential PET-MAD choosing the steps, 2 runs (31 atoms): 43 to 60 s each on 16 vCPUs (AMD EPYC, Intel Xeon).", "r²SCAN+rVV10 single point of a molecule in the DFT code, with a search for lower electronic states, 2 runs (31 atoms): 51 to 117 s each on 16 vCPUs (Intel Xeon).", "anneals by molecular dynamics, and relaxations with a learned potential, and not DFT, 2 runs (341 atoms): 29 to 63 s each on one shared H100.", "rev-vdW-DF2 single point of a molecule in the DFT code, with a search for lower electronic states (2 atoms): 10 s on 8 vCPUs (AMD EPYC).", "optB88-vdW single point of a molecule in the DFT code, with a search for lower electronic states (2 atoms): 10 s on 8 vCPUs (AMD EPYC).", "RPBE single point of a molecule in the DFT code, with a search for lower electronic states (2 atoms): 6 s on 8 vCPUs (AMD EPYC).", "rev-vdW-DF2 single point of a molecule in the DFT code, with a search for lower electronic states, 2 runs (31 atoms): 34 to 36 s each on 16 vCPUs (AMD EPYC, Intel Xeon).", "optB88-vdW single point of a molecule in the DFT code, with a search for lower electronic states, 2 runs (31 atoms): 21 to 120 s each on 16 vCPUs (AMD EPYC, Intel Xeon).", "RPBE single point of a molecule in the DFT code, with a search for lower electronic states, 2 runs (31 atoms): 32 to 337 s each on 16 vCPUs (Intel Xeon).", "rev-vdW-DF2 single point, with a search for lower electronic states (370 atoms): 1,662 s on 32 vCPUs (Intel Xeon).", "optB88-vdW single point, with a search for lower electronic states (370 atoms): 2,489 s on 32 vCPUs (Intel Xeon).", "RPBE single point, with a search for lower electronic states (370 atoms): 909 s on 32 vCPUs (AMD EPYC).", "rev-vdW-DF2 single points on 4 structures in the DFT code, with a search for lower electronic states (372 atoms): 3,427 s on 32 vCPUs (AMD EPYC).", "optB88-vdW single points on 4 structures in the DFT code, with a search for lower electronic states (372 atoms): 3,019 s on 32 vCPUs (AMD EPYC).", "RPBE single points on 4 structures in the DFT code, with a search for lower electronic states (372 atoms): 4,369 s on 32 vCPUs (Intel Xeon).", "rev-vdW-DF2 single points on 10 structures in the DFT code, with a search for lower electronic states (372 atoms): 13,679 s on 32 vCPUs (Intel Xeon).", "optB88-vdW single points on 10 structures in the DFT code, with a search for lower electronic states (372 atoms): 11,340 s on 32 vCPUs (Intel Xeon).", "RPBE single points on 10 structures in the DFT code, with a search for lower electronic states (372 atoms): 7,988 s on 32 vCPUs (AMD EPYC).", "r²SCAN+rVV10 force constants by finite differences in the DFT code, 20 runs (341 to 372 atoms): 1,397 to 14,718 s each on 32 vCPUs (AMD EPYC, Intel Xeon).", "r²SCAN+rVV10 force constants by finite differences in the DFT code (2 atoms): 25 s on 8 vCPUs (AMD EPYC).", "r²SCAN+rVV10 force constants by finite differences in the DFT code (31 atoms): 1,089 s on 16 vCPUs (AMD EPYC)."]}